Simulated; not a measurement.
{"formula": "AgCu2AsS4", "space_group": "I-42m", "property": "Pockels effect", "method": {"name": "r²SCAN perturbation theory for χ⁽²⁾, the Raman tensors, the Born charges and the vibrations at Γ, in a clamped cell at 0 K and at low optical frequency", "program": "The DFT code, with our own scripts for combining those by Veithen, Gonze and Ghosez's formula", "known_error": "The error of these figures isn't known, since our tests against measurement counted no such run."}, "notes": ["Copper's filled 3d levels lie too high in r²SCAN, which often makes the gap far too narrow, so the electrons' response may be several times too large.", "The remaining notes are on the crystal's structure and ground state.", "r²SCAN puts Cu's and Ag's filled d levels too high, so such a compound's gap is typically 0.6 to 1.1 eV too narrow, and can close."], "caution": "Some of these results are doubtful; see the notes after them.", "values": {"largest_r_pm_per_V": null, "largest_n3r_pm_per_V": null, "largest_n3r_over_the_permittivity_along_the_field_pm_per_V": null}, "structure": {"cell": {"a": 5.53, "c": 10.172}, "sites": [["Ag", "2a", 0, 0, 0], ["Cu", "4d", 0, 0.5, 0.25], ["As", "2b", 0, 0, 0.5], ["S", "8i", 0.2265, 0.2265, 0.3661]], "relaxed_in": "r²SCAN", "starting_structure": "a calculated one from the Alexandria database"}, "ground_state": {"method": "r²SCAN", "program": "dft", "energy_above_hull_meV_per_atom": 21, "magnetic_order": "none"}, "notes_on_the_results": {"notes": ["This run failed a check, so its figures are only in these notes, as calculated, and aren't given as values. In r²SCAN the least direct gap is only 0.41 eV, under our limit of 0.7 eV, below which a response of third order depends strongly on the gap, and may not be converged.", "The electrons' response keeps r²SCAN's own gap, which is about 0.4 eV on its k-mesh, though a mesh can miss the band edges. The cell is clamped, as above its acoustic resonances, so the part that a piezoelectric strain adds is left out.", "r in pm/V, with its electrons' and its ions' parts in brackets, and x, y and z along a, b and c: r₆₃ = +11.6 (+11.4, +0.23), r₄₁ = +11.2 (+9.88, +1.30), and symmetry gives the rest.", "The largest coefficient for any polarisation of the light and direction of the field is 13.1 pm/V, for light polarised at θ = 56° from z and φ = 45° from x, and a field at θ = 53° from z and φ = 45° from x. The clamped permittivity along that field is 14.1.", "Of that coefficient, taken as positive, the electrons give +12.0 pm/V and the ions +1.06. The ions' largest parts come from the vibrations at 235 cm⁻¹ (+1.62 pm/V, with its kinetic energy 80% on S), 340 cm⁻¹ (−0.83 pm/V, with 70% on S and 30% on As) and 251 cm⁻¹ (+0.66 pm/V, with 77% on S and 18% on Cu).", "The electrons' refractive index n at low frequency is 3.389 for light polarised across c and 3.632 along it. A field E changes the refractive index n by −n³rE/2.", "The product n³r reaches 547 pm/V, for about the same light and field as r.", "The ratio of n³r to the clamped permittivity along the field reaches 39.5 pm/V, for about the same light and field as n³r."]}, "run_times": {"this_property": ["r²SCAN DFPT Raman tensors and χ⁽²⁾ with their ground state (8 atoms, 4×4×4 k-mesh, 10×10×10 k-mesh for the density and further k-points of its own for the field's response): 7.9 min on 16 vCPUs (AMD EPYC).", "r²SCAN DFPT Γ-point phonons, permittivity and Born charges with their ground state (8 atoms, 245 k-points, further k-points of its own for the field's response): 40 s on 16 vCPUs (AMD EPYC).", "Together these used 2.3 vCPU-hours."]}}